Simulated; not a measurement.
{"formula": "Rb2BiCuBr6", "space_group": "Fm-3m", "property": "relaxed structure and formation energy", "method": {"name": "r²SCAN+rVV10", "program": "dft"}, "notes": ["A learned potential took the relaxation's first steps, and DFT finished it. No distortion of lower symmetry was looked for, except any that an order of spins or orbitals brings, so the crystal may be unstable against one.", "The values with spin–orbit coupling rest on a further run, with no atom moved. All the others leave it out. In our tests on four compounds of Pb, formation energies lay 0.12 eV per atom below measured enthalpies on average without the coupling, and 0.03 below with it.", "The hull is built from a list of measured and predicted phases of these elements, in the same method. Most of those were relaxed by a learned potential and then loosely by DFT, which in a few left the potential's cell as it was.", "In our tests the cohesive energies of 22 transition metals missed by 0.4 eV per atom on average, and a compound carries its elements' errors in proportion.", "Without spin–orbit coupling, which lowers free atoms of Tl, Pb, Bi and Po, the cohesive energy is too high.", "The formation energy is relative to bcc Rb, rhombohedral Bi, fcc Cu and solid Br₂.", "Our list of phases has no other structure of this formula, so none was compared.", "The relaxed crystal is itself among the listed phases, one from the Materials Project.", "r²SCAN binds monovalent Cu in halides too weakly against divalent Cu and the metal, by 0.3 to 0.5 eV for each Cu atom in our tests against measurement. So it makes the real CuCl, CuBr and CuI unstable, and halides with less Cu too stable.", "r²SCAN+rVV10 puts Cu's and Ag's filled d levels too high, so such a compound's gap is typically 1 to 2 eV too narrow, and can close.", "With spin–orbit coupling a gap in r²SCAN+rVV10 is usually too narrow, so it needn't be nearer the real one than the gap without."], "values": {"formation_energy_eV_per_atom": -1.202, "energy_above_hull_meV_per_atom": 39, "cohesive_energy_eV_per_atom": 2.93, "band_gap_eV": 0.84, "gap_is_direct": false, "least_direct_gap_eV": 1.81, "density_g_per_cm3": 4.76, "volume_Å3_per_atom": 32.22, "magnetic_order": "none", "formation_energy_with_spin_orbit_eV_per_atom": -1.171, "band_gap_with_spin_orbit_eV": 0.71, "least_direct_gap_with_spin_orbit_eV": 1.14, "dimensions_of_bonding": 3, "is_polar": false, "nearest_neighbours_Å": {"Cu–Br": 2.6, "Bi–Br": 2.84, "Rb–Br": 3.85}, "neighbours": {"Rb": "12 Br at 3.85 Å [RbBr₁₂ cuboctahedron]", "Bi": "6 Br at 2.84 Å [BiBr₆ octahedron]", "Cu": "6 Br at 2.60 Å [CuBr₆ octahedron]", "Br": "1 Cu at 2.60 Å, 1 Bi at 2.84 Å (Cu–Br–Bi 180°) and 4 Rb at 3.85 Å"}, "lowest_mixture_of_other_formulas": [{"formula": "Rb2BiBr5", "space_group": "Pnma", "share_of_atoms": 0.8, "formation_energy_eV_per_atom": -1.464, "structure_is_by_analogy": true}, {"formula": "Cu3Br4", "space_group": "P-43m", "share_of_atoms": 0.175, "formation_energy_eV_per_atom": -0.405, "structure_is_from": "OQMD"}, {"formula": "Cu", "share_of_atoms": 0.025}], "energy_above_that_mixture_meV_per_atom": 39}, "structure": {"cell": {"a": 10.883}, "sites": [["Rb", "8c", 0.25, 0.25, 0.25], ["Bi", "4a", 0, 0, 0], ["Cu", "4b", 0.5, 0.5, 0.5], ["Br", "24e", 0.2613, 0, 0]], "relaxed_in": "r²SCAN+rVV10", "before_relaxation": {"source": "a calculated one from the Alexandria database", "space_group": "Fm-3m", "cell": {"a": 11.088}, "sites": [["Rb", "8c", 0.25, 0.25, 0.25], ["Bi", "4a", 0, 0, 0], ["Cu", "4b", 0.5, 0.5, 0.5], ["Br", "24e", 0.2604, 0, 0]]}}, "notes_on_the_results": {"notes": ["Through its 6 Br, Bi shares corners with 6 Cu. Through its 6 Br, Cu shares corners with 6 Bi. That count leaves out Rb.", "No moments survive from a start with parallel spins.", "The band gap is indirect, from X to L. The least direct gap lies at L."], "on_the_method": {"known_error": "On compounds with a large volume per atom in our tests, it missed measured formation enthalpies by 0.06 eV per atom and volumes by 1.7% on average. Its competing phases and elements may have used any of our builds. Put on one zero, their energies agreed within 0.13 meV per atom in nine of ten, but about one magnetic run in fifty ended in another state."}}, "run_times": {"relaxation_and_ground_state": ["The learned potential PET-MAD, first guess at the structure, which DFT may not use (10 atoms): 9 s on 4 vCPUs (AMD EPYC).", "r²SCAN+rVV10 single point, 3 runs (10 atoms): from 3 s (3×3×3 k-mesh) to 5 s (5×5×5 k-mesh) on 4 vCPUs (AMD EPYC), summing to 13 s.", "r²SCAN+rVV10 relaxation (10 atoms, 3×3×3 k-mesh, 5 steps): 7 s on 4 vCPUs (AMD EPYC).", "r²SCAN+rVV10 single point with band energies, 2 runs (10 atoms, 3×3×3 k-mesh): 4 s (bands at 6 k-points) and 6 s (bands at 22 k-points) on 4 vCPUs (AMD EPYC).", "r²SCAN+rVV10+SOC single point with band energies, 2 runs (10 atoms, 3×3×3 k-mesh): 4 s (with a search for the band edges over many further k-points) and 5 s (bands at 7 k-points) on 16 vCPUs (AMD EPYC).", "Together these used 5.0 vCPU-minutes."]}}